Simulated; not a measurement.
{"formula": "PuHCl6", "space_group": "C2/c", "property": "orbital make-up of the electronic states", "method": {"name": "r²SCAN+rVV10, with Löwdin's projections of the states", "program": "our DFT code", "known_error": "In our tests on 61 crystals, our DFT code and VASP agreed within 0.05 eV on a centre and 1 point on a share nine times in ten, but another choice of orbitals often changes a share by 10 to 60% of itself, and typically moves a centre by 0.1 eV, or by 0.3 for an early metal's d and 0.7 for a metal's p."}, "notes": ["Our DFT code projects the states on free atoms' orbitals, made orthogonal by Löwdin's method, and our own script averages over energy, so counts and shares are approximate.", "A shell's centre is the mean energy of the middle 80% of its filled states, over all its element's atoms, and its marks are the means around their 10% and 90% points. Its count includes its share of the bonds, so a formally empty shell has one too.", "Energies are from the valence-band top, and states are counted down to −12 eV, or −17 for Pu 6d and Cl 3p. A shell may have gaps between its marks, so its centre is a mean and needn't be a level. Weight in a distant band can pull a mark far out, and the centre too.", "In reality the 5f states of Pu are much changed by spin–orbit coupling and by correlation, which are left out, so their figures are only a rough guide.", "The shares of the highest filled and the lowest empty state are means over any states that are degenerate with them. Those within 0.3 eV can differ, since a flatter band nearby can outweigh that state.", "The rest of the states lies in shells that aren't named, such as most elements' outer s, or in no orbital, as between the atoms. Most metals' empty p shells aren't projected on, so their neighbours' counts and shares take in part of that weight.", "The d shell of Pu is wide enough to take in part of the neighbours' states, so its weight in the filled states can be too high.", "The remaining notes are on the crystal's structure and ground state.", "A partly filled 5f shell has several states in r²SCAN, and a calculation can end in one that is up to 0.1 eV per atom above the lowest, with another gap and another ranking of the magnetic orders.", "r²SCAN puts the filled 5f levels of plutonium too high and the empty ones too low, so the real gap may be much wider than r²SCAN's, as it was by 1.5 to 2 eV in our tests of three dioxides.", "r²SCAN+rVV10 can choose the wrong magnetic order, or give one to a crystal that really has none."], "caution": "The crystal's structure or ground state is in some doubt; see the notes after the results.", "structure": {"cell": {"a": 10.114, "b": 8.893, "c": 10.029, "beta": 95.36}, "sites": [["Pu", "4c", 0.25, 0.25, 0], ["H", "4e", 0, 0.7075, 0.25], ["Cl", "8f", 0.0361, 0.3233, 0.08], ["Cl", "8f", 0.1533, 0.2939, 0.7478], ["Cl", "8f", 0.1761, 0.0129, 0.4888]], "relaxed_in": "r²SCAN+rVV10", "starting_structure": "a calculated one from the Alexandria database"}, "values": {"filled_shells": {"Pu 6d": {"electrons_per_atom": 2.4, "centre_eV": null, "lower_mark_eV": null, "upper_mark_eV": -1.5}, "Pu 5f": {"electrons_per_atom": 4.9, "centre_eV": -1.27, "lower_mark_eV": -2.0, "upper_mark_eV": -0.2}, "H 1s": {"electrons_per_atom": 0.5, "centre_eV": -5.46, "lower_mark_eV": -5.6, "upper_mark_eV": -5.0}, "Cl 3p": {"electrons_per_atom": 5.2, "centre_eV": -1.57, "lower_mark_eV": -3.1, "upper_mark_eV": -0.4}}, "shares_within_0.3_eV_of_the_valence_band_top_percent": {"Cl 3p": 73, "Pu 5f": 26, "the rest": 1}, "shares_within_0.3_eV_of_the_conduction_band_bottom_percent": {"Pu 5f": 80, "Cl 3p": 18, "the rest": 2}, "shares_of_the_highest_filled_state_percent": {"Cl 3p": 59, "Pu 5f": 40, "the rest": 1}, "shares_of_the_lowest_empty_state_percent": {"Pu 5f": 95, "Cl 3p": 4, "the rest": 1}, "other_spins_edge_below_the_valence_band_top_eV": 0.2, "other_spins_edge_above_the_conduction_band_bottom_eV": 0.7, "top_and_bottom_have_opposite_spins": false}, "ground_state": {"method": "r²SCAN+rVV10", "program": "our DFT code", "energy_above_hull_meV_per_atom": 112, "magnetic_order": "ferromagnetic", "kind_of_order_is_decided_in_this_method": false}, "notes_on_the_results": {"notes": ["Part of Pu 6d lies far down, among the s bands, which pull its lower mark down to −14.0 eV, and can pull its centre too, which comes out at −5.04 eV, so neither is given as a value.", "The remaining notes are on the crystal's structure and ground state.", "The crystal's relaxation moved far from the starting structure.", "The ground state's moments on plutonium are the spins alone, without the orbital moments that spin–orbit coupling brings. The real moments on plutonium, and their order, may be quite different, or they may vanish.", "The magnetic order is undecided, since the lowest states are too close to rank with confidence."]}, "run_times": {"this_property": ["Our DFT code, r²SCAN+rVV10 single point with density of states (16 atoms, 48 k-points, 486-point k-mesh for the density of states, spin-polarised): 2.2 min on 16 vCPUs (Intel Xeon)."]}}